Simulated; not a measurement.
{"formula": "Ca4AsTe2Br", "space_group": "P2/m", "property": "band gap", "method": {"name": "HSE06, without phonons or spin–orbit coupling, but for the values that name the coupling", "program": "dft", "known_error": "In our tests on 150 semiconductors to which it gave 1 to 4 eV, HSE06 missed the measured gap by 0.3 eV on average, and was up to about 1 eV too narrow in ionic ones."}, "notes": ["The change that spin–orbit coupling makes to the gap is from HSE06 made self-consistent with it.", "In our tests on 16 gaps under 4 eV, HSE06 with the coupling was 0.2 eV narrower than measured on average, and it can be 1 eV narrower in an ionic crystal."], "structure": {"cell": {"a": 7.544, "b": 4.391, "c": 7.556, "beta": 108.84}, "sites": [["Ca", "2m", 0.2304, 0, 0.7558], ["Ca", "2n", 0.2278, 0.5, 0.2301], ["As", "1a", 0, 0, 0], ["Te", "1f", 0, 0.5, 0.5], ["Te", "1g", 0.5, 0, 0.5], ["Br", "1e", 0.5, 0.5, 0]], "relaxed_in": "r²SCAN+rVV10", "starting_structure": "a calculated one from the Alexandria database"}, "values": {"band_gap_eV": 1.63, "gap_type": "direct", "valence_top_at": "Γ", "conduction_bottom_at": "Γ", "least_direct_gap_eV": 1.63, "band_gap_with_spin_orbit_eV": 1.48, "least_direct_gap_with_spin_orbit_eV": 1.48}, "ground_state": {"method": "r²SCAN+rVV10", "program": "dft", "energy_above_hull_meV_per_atom": 39, "band_gap_eV": 1.2, "band_gap_with_spin_orbit_eV": 1.07, "magnetic_order": "none"}, "run_times": {"this_property": ["HSE06 single point with band energies (8 atoms, 54 k-points, bands at 5 k-points): 24 s on 16 vCPUs (Intel Xeon).", "HSE06 single point (8 atoms, 16 k-points): 15 s on 16 vCPUs (Intel Xeon).", "HSE06+SOC single point (8 atoms, 16 k-points): 72 s on 16 vCPUs (Intel Xeon).", "Together these used 30 vCPU-minutes."]}}